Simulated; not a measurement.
{"formula": "C13H12O5", "space_group": "P2_1", "property": "spin–orbit splittings at the band edges", "method": {"name": "r²SCAN with spin–orbit coupling", "program": "dft", "known_error": "In our tests on 11 semiconductors with no atom heavier than tellurium, r²SCAN's split-off energies were typically 5% under the measured ones (in Carrier and Wei, arXiv:cond-mat/0403409), while its gaps are usually too narrow, and its spin splittings have had only one test against measurement (Sakano et al., arXiv:1205.3005)."}, "notes": ["The bands, and so the gap, were made self-consistent with spin–orbit coupling, with no atom moved.", "Coordinates of k are in the reciprocal axes of the conventional cell.", "The remaining notes are on the crystal's structure and ground state.", "In a crystal of molecules, the gap in r²SCAN+rVV10 was typically 35 to 45% narrower than by G₀W₀ in our tests."], "structure": {"cell": {"a": 6.799, "b": 7.984, "c": 10.517, "beta": 102.34}, "sites": [["C", "2a", 0.0229, 0.0048, 0.3151], ["C", "2a", 0.0715, 0.7804, 0.0265], ["C", "2a", 0.0934, 0.8634, 0.1441], ["C", "2a", 0.0771, 0.6024, 0.5955], ["C", "2a", 0.0681, 0.422, 0.8048], ["C", "2a", 0.1251, 0.2583, 0.0427], ["C", "2a", 0.1833, 0.0126, 0.7626], ["C", "2a", 0.2042, 0.7397, 0.6742], ["C", "2a", 0.2249, 0.9915, 0.326], ["C", "2a", 0.2127, 0.5, 0.5276], ["C", "2a", 0.2649, 0.3955, 0.875], ["C", "2a", 0.2901, 0.3141, 0.9939], ["C", "2a", 0.3768, 0.5086, 0.3524], ["H", "2a", 0.0374, 0.1634, 0.4789], ["H", "2a", 0.073, 0.0534, 0.8171], ["H", "2a", 0.2, 0.7356, 0.9905], ["H", "2a", 0.152, 0.1971, 0.1366], ["H", "2a", 0.3212, 0.9719, 0.8281], ["H", "2a", 0.2145, 0.1128, 0.6996], ["H", "2a", 0.2903, 0.4066, 0.2987], ["H", "2a", 0.3509, 0.0416, 0.3955], ["H", "2a", 0.3931, 0.4372, 0.8375], ["H", "2a", 0.4112, 0.6045, 0.2873], ["H", "2a", 0.4398, 0.2915, 0.0518], ["H", "2a", 0.4865, 0.9575, 0.5871], ["O", "2a", 0.0919, 0.8745, 0.682], ["O", "2a", 0.2725, 0.9045, 0.2249], ["O", "2a", 0.2579, 0.5914, 0.4316], ["O", "2a", 0.2731, 0.3596, 0.5557], ["O", "2a", 0.38, 0.724, 0.726]], "relaxed_in": "r²SCAN+rVV10", "starting_structure": "a measured one from the Crystallography Open Database"}, "values": {"r²SCAN_gap_without_the_coupling_eV": 3.86, "r²SCAN_gap_with_the_coupling_eV": 3.86, "valence_top_at": "Γ", "conduction_bottom_at": "zone-boundary point k = (0.5, 0, 0)", "valence_spin_splitting_meV": 0, "valence_spin_splitting_coefficient_α_eV_Å": "under 0.05", "conduction_spin_splitting_meV": 0, "conduction_spin_splitting_coefficient_α_eV_Å": "under 0.05"}, "ground_state": {"method": "r²SCAN+rVV10", "program": "dft", "energy_above_hull_meV_per_atom": 240, "magnetic_order": "none"}, "notes_on_the_results": {"notes": ["Without the coupling, neither edge is a threefold level that lies clear of the other bands, so no split-off energy is given.", "Spins at the valence edge: the band's two branches lie within 1 meV of each other. Near Γ they have no splitting that is linear in k, or one with a coefficient under 0.05 eV Å.", "Spins at the conduction edge: the band's two branches lie within 1 meV of each other. Near the zone-boundary point k = (0.5, 0, 0) they have no splitting that is linear in k, or one with a coefficient under 0.05 eV Å.", "The remaining notes are on the crystal's structure and ground state.", "Its volume ends 6% smaller than in the measured structure from which it began. The calculation leaves out thermal and zero-point expansion."]}, "run_times": {"this_property": ["r²SCAN single point, 2 runs (60 atoms): 8 s (24 k-points) and 14 s (72 k-points) on 16 vCPUs (AMD EPYC).", "r²SCAN single point with band energies, 3 runs (60 atoms, 24 k-points): from 14 s (bands at 10 k-points) to 37 s (bands at 22 k-points) on 16 vCPUs, summing to 71 s.", "r²SCAN+SOC single point with band energies (60 atoms, 24 k-points, with a search for the band edges over many further k-points): 2.1 min on 16 vCPUs (AMD EPYC).", "Together these used 58 vCPU-minutes."]}}